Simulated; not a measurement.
{"series": "on bare Pt(111): MoL₆ dissociates at its bond to L", "what_changes": "the ligand L", "about": "These values are gathered from the members' own records, and the series may have further members that aren't given here. A pair of members is compared in the methods that have both. The methods disagree on it if two put it in opposite orders, each by more than any stated margin, and it's otherwise too close to tell if one is within that margin. Signs are counted likewise. A percentage is null where the mean size is within the margin. Agreement between methods doesn't show that they're right.", "quantities": [{"quantity": "the largest rise on the whole way from the reactants to the products, any desorption included, in eV", "methods_and_checks": ["Plane-wave PAW DFT on slabs in the DFT code, with no zero-point terms. A learned potential proposed the structures, r²SCAN+rVV10 converged them, and any other method is a single point on those. This sort of step missed our check against measurements. Against 10 barriers from the gas to the dissociation of H₂, CH₄ and NH₃ on elemental metals, derived from experiments, r²SCAN+rVV10 was off by 0.34 eV on average (55% of their mean size), and too low in 9. Of 24 differences over 0.3 eV between those cases, r²SCAN+rVV10 had the right sign in 24, and was off by 0.26 eV (35%) on average. Most of the references are for a rigid face, where ours relaxes. That of H₂ on Ru is on the way in from the gas, where ours is a later saddle. No precursor was checked. RPBE has no dispersion term, so can put a state that dispersion binds, as it does a large adsorbed molecule, far too high. The methods' agreement is therefore also counted without it."], "members": [{"member": "CO", "note": "Its own record lists a doubt.", "r²SCAN+rVV10": 0.06, "rev-vdW-DF2": 0.09, "RPBE": 0.08}, {"member": "F", "note": "No saddle was found. Its own record lists a doubt.", "r²SCAN+rVV10": 0.78, "rev-vdW-DF2": 0.99, "RPBE": 1.71}], "agreement": {"margin": 0.03, "all methods but RPBE": {"on_each_member's_sign": {"agree": 2, "disagree": 0}, "on_each_pair's_order": {"agree": 1, "disagree": 0}}, "all methods": {"on_each_member's_sign": {"agree": 2, "disagree": 0}, "on_each_pair's_order": {"agree": 1, "disagree": 0}}, "rev-vdW-DF2 against r²SCAN+rVV10": {"on_each_member's_sign": {"agree": 2, "disagree": 0}, "on_each_pair's_order": {"agree": 1, "disagree": 0}, "mean_difference": 0.12, "mean_absolute_difference_as_percent_of_the_mean_size": 28.6, "mean_absolute_difference_in_changes_between_members_as_percent_of_their_mean_size": 25.0}, "RPBE against r²SCAN+rVV10": {"on_each_member's_sign": {"agree": 2, "disagree": 0}, "on_each_pair's_order": {"agree": 1, "disagree": 0}, "mean_difference": 0.475, "mean_absolute_difference_as_percent_of_the_mean_size": 113.1, "mean_absolute_difference_in_changes_between_members_as_percent_of_their_mean_size": 126.4}}}, {"quantity": "the adsorption energy, in eV", "methods_and_checks": ["Plane-wave PAW DFT on slabs in the DFT code, with no zero-point terms. A learned potential proposed the structures, r²SCAN+rVV10 converged them, and any other method is a single point on those. This sort of step missed our check against measurements. Against 10 barriers from the gas to the dissociation of H₂, CH₄ and NH₃ on elemental metals, derived from experiments, r²SCAN+rVV10 was off by 0.34 eV on average (55% of their mean size), and too low in 9. Of 24 differences over 0.3 eV between those cases, r²SCAN+rVV10 had the right sign in 24, and was off by 0.26 eV (35%) on average. Most of the references are for a rigid face, where ours relaxes. That of H₂ on Ru is on the way in from the gas, where ours is a later saddle. No precursor was checked. RPBE has no dispersion term, so can put a state that dispersion binds, as it does a large adsorbed molecule, far too high. The methods' agreement is therefore also counted without it."], "members": [{"member": "CO", "note": "Its own record lists a doubt.", "r²SCAN+rVV10": -2.95, "rev-vdW-DF2": -2.25, "RPBE": -0.21}, {"member": "F", "note": "Its own record lists a doubt.", "r²SCAN+rVV10": -0.64, "rev-vdW-DF2": -0.38, "RPBE": 0.34}], "agreement": {"margin": 0.03, "all methods but RPBE": {"on_each_member's_sign": {"agree": 2, "disagree": 0}, "on_each_pair's_order": {"agree": 1, "disagree": 0}}, "all methods": {"on_each_member's_sign": {"agree": 1, "disagree": 1}, "on_each_pair's_order": {"agree": 1, "disagree": 0}}, "rev-vdW-DF2 against r²SCAN+rVV10": {"on_each_member's_sign": {"agree": 2, "disagree": 0}, "on_each_pair's_order": {"agree": 1, "disagree": 0}, "mean_difference": 0.48, "mean_absolute_difference_as_percent_of_the_mean_size": 26.7, "mean_absolute_difference_in_changes_between_members_as_percent_of_their_mean_size": 19.0}, "RPBE against r²SCAN+rVV10": {"on_each_member's_sign": {"agree": 1, "disagree": 1}, "on_each_pair's_order": {"agree": 1, "disagree": 0}, "mean_difference": 1.86, "mean_absolute_difference_as_percent_of_the_mean_size": 103.6, "mean_absolute_difference_in_changes_between_members_as_percent_of_their_mean_size": 76.2}}}, {"quantity": "the reaction energy, in eV", "methods_and_checks": ["Plane-wave PAW DFT on slabs in the DFT code, with no zero-point terms. A learned potential proposed the structures, r²SCAN+rVV10 converged them, and any other method is a single point on those. This sort of step missed our check against measurements. Against 10 barriers from the gas to the dissociation of H₂, CH₄ and NH₃ on elemental metals, derived from experiments, r²SCAN+rVV10 was off by 0.34 eV on average (55% of their mean size), and too low in 9. Of 24 differences over 0.3 eV between those cases, r²SCAN+rVV10 had the right sign in 24, and was off by 0.26 eV (35%) on average. Most of the references are for a rigid face, where ours relaxes. That of H₂ on Ru is on the way in from the gas, where ours is a later saddle. No precursor was checked. RPBE has no dispersion term, so can put a state that dispersion binds, as it does a large adsorbed molecule, far too high. The methods' agreement is therefore also counted without it."], "members": [{"member": "CO", "note": "Its own record lists a doubt.", "r²SCAN+rVV10": -4.06, "rev-vdW-DF2": -3.34, "RPBE": -1.11}, {"member": "F", "note": "Its own record lists a doubt.", "r²SCAN+rVV10": 0.14, "rev-vdW-DF2": 0.61, "RPBE": 1.71}], "agreement": {"margin": 0.03, "all methods but RPBE": {"on_each_member's_sign": {"agree": 2, "disagree": 0}, "on_each_pair's_order": {"agree": 1, "disagree": 0}}, "all methods": {"on_each_member's_sign": {"agree": 2, "disagree": 0}, "on_each_pair's_order": {"agree": 1, "disagree": 0}}, "rev-vdW-DF2 against r²SCAN+rVV10": {"on_each_member's_sign": {"agree": 2, "disagree": 0}, "on_each_pair's_order": {"agree": 1, "disagree": 0}, "mean_difference": 0.595, "mean_absolute_difference_as_percent_of_the_mean_size": 28.3, "mean_absolute_difference_in_changes_between_members_as_percent_of_their_mean_size": 6.0}, "RPBE against r²SCAN+rVV10": {"on_each_member's_sign": {"agree": 2, "disagree": 0}, "on_each_pair's_order": {"agree": 1, "disagree": 0}, "mean_difference": 2.26, "mean_absolute_difference_as_percent_of_the_mean_size": 107.6, "mean_absolute_difference_in_changes_between_members_as_percent_of_their_mean_size": 32.9}}}]}